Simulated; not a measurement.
{"formula": "K3NiCl6", "space_group": "P4/mnc", "property": "Bader charges", "method": {"name": "r²SCAN+U+rVV10 (U = 2.4 eV on Ni), with Bader's analysis of the density", "program": "our DFT code", "known_error": "In our tests on over 100 crystals, our DFT code's and VASP's mean charges of an element differed by 0.01 e in the median, and by about 0.3 e at most, in perchlorates, where our DFT code's match a calculation with all the electrons."}, "notes": ["Sites are numbered by element in the order of the structure's list, and are given only where an element's atoms differ by 0.05 e or more.", "A Bader charge is not an oxidation state: in a salt it's usually smaller, and in an alloy it also counts how the atoms share the space.", "Our own script averages the atoms' charges, and gives any maximum of the density on a bond between two like atoms of a non-metal or metalloid to those atoms.", "The remaining notes are on the crystal's structure and ground state.", "In our tests on five chlorides and bromides, the gap in r²SCAN with a U was up to 1.5 eV too narrow.", "r²SCAN+U+rVV10 can choose the wrong magnetic order, or give one to a crystal that really has none."], "caution": "The crystal's structure or ground state is in some doubt; see the notes after the results.", "values": {"mean_charges_e": {"K": 0.87, "Ni": 1.19, "Cl": -0.63}, "charges_of_unlike_sites_e": {"Cl1": -0.76, "Cl2": -0.57}, "mean_basin_volumes_Å3": {"K": 21.9, "Ni": 9.2, "Cl": 32.0}}, "structure": {"cell": {"a": 6.965, "c": 11.001}, "sites": [["K", "2a", 0, 0, 0], ["K", "4d", 0, 0.5, 0.25], ["Ni", "2b", 0, 0, 0.5], ["Cl", "4e", 0, 0, 0.2704], ["Cl", "8h", 0.2033, 0.3782, 0]], "relaxed_in": "r²SCAN+U+rVV10 (U = 2.4 eV on Ni)", "starting_structure": "a calculated one from the Alexandria database"}, "ground_state": {"method": "r²SCAN+U+rVV10", "program": "our DFT code", "energy_above_hull_meV_per_atom": 95, "magnetic_order": "ferromagnetic", "kind_of_order_is_decided_in_this_method": false}, "notes_on_the_results": {"notes": ["The remaining notes are on the crystal's structure and ground state.", "The magnetic order is undecided, since the lowest states are too close to rank with confidence."]}, "run_times": {"this_property": ["Our DFT code, r²SCAN+U+rVV10 single point with Bader charges (20 atoms, 72 k-points, spin-polarised): 71 s on 16 vCPUs (Intel Xeon)."]}}